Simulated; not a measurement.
{"formula": "VCl2F", "space_group": "C2/m", "property": "refractive index and optical absorption", "method": {"name": "r²SCAN+U+rVV10 by independent particles, moved to HSE06's gap, without excitons, local fields, phonons or spin–orbit coupling", "program": "dft", "known_error": "We have no test on magnets, and in our tests on 54 other crystals with direct gaps over 1.2 eV, it missed the refractive index measured below the gap by 3% on average."}, "notes": ["In a magnet one shift for all transitions is crude, and those within an ion's own shell, which colour many such crystals, are missing. Local fields would lower the index and the absorption most for light polarised perpendicular to its layers. In our tests on four layered semiconductors, that index less the one within the layers was 0.2 to 0.6 too high, so a large birefringence may be half the real one, and a small one many times too small or of the wrong sign.", "The onsets share the error of HSE06's gap. In our tests on 44 magnetic insulators of 3d metals, HSE06 missed the measured gap, mostly an edge of absorption, by 0.7 eV on average, and was usually too wide.", "The remaining notes are on the crystal's structure and ground state.", "In our tests on five chlorides and bromides, the gap in r²SCAN with a U was up to 1.5 eV too narrow. We have tested no fluoride, whose gap may be several eV too narrow.", "r²SCAN+U+rVV10 can choose the wrong magnetic order, or give one to a crystal that really has none.", "With a U, an order of the d orbitals can distort a crystal far more than it really does."], "caution": "Some of these results are doubtful; see the notes after them.", "structure": {"cell": {"a": 12.128, "b": 3.851, "c": 6.906, "beta": 105.18}, "sites": [["V", "4i", 0.4999, 0, 0.2523], ["Cl", "4i", 0.3581, 0, 0.4272], ["Cl", "4i", 0.3608, 0, 0.9285], ["F", "4i", 0, 0, 0.7471]], "relaxed_in": "r²SCAN+U+rVV10 (U = 1 eV on V)", "starting_structure": "a guess, made by putting other elements into another crystal's structure, and relaxing or resizing it with learned potentials"}, "values": {"refractive_index_at_long_wavelengths": 1.91, "electronic_permittivity": 3.64, "refractive_index_at_589_nm": 1.99, "refractive_index_at_589_nm_by_polarisation": {"along b": 1.8, "at 45° from a": 1.91, "at 29° from c": 2.23}, "birefringence_at_long_wavelengths": 0.347, "birefringence_at_589_nm": 0.431, "abbe_number": null, "onset_of_direct_absorption_at_1_per_μm_eV": 2.71, "onset_above_band_gap_eV": 0.0, "onset_of_direct_absorption_at_10_per_μm_eV": 2.75, "direct_absorption_at_589_nm_per_μm": 0, "efficiency_of_an_ideal_solar_cell_0.5_μm_thick_by_direct_absorption_percent": 6.0}, "ground_state": {"method": "r²SCAN+U+rVV10", "program": "dft", "energy_above_hull_meV_per_atom": 0, "magnetic_order": "antiferromagnetic"}, "notes_on_the_results": {"notes": ["Every transition is moved up by 1.14 eV, which makes the least direct gap 2.71 eV, as in HSE06. That is also its band gap.", "The transition across r²SCAN+U+rVV10's least direct gap is forbidden or nearly so: its Kane energy 2|p|²/m is under 0.01 eV. No transition at that point up to 3.0 eV higher has a mean Kane energy of 1 eV. But absorption is strong just above that gap, so the transition across the least direct gap doesn't describe the edge.", "Some polarisation reaches 1 per μm at 2.71 eV, but from 3.33 to 3.78 eV none does, and only at 4.18 eV do they all. The first polarisation lies at 22° from c and the last at 47° from c, 69° apart. In between, the strongest absorption falls back to 0.00 per μm, at 3.52 eV.", "Up to 10 eV, the mean ε₂, smoothed by 0.1 eV, has peaks of 1.1 at 2.8 eV, 1.9 at 4.3 eV, 4.1 at 6.8 eV and 2.2 at 9.7 eV.", "The mean index rises by 0.1222 from 656 to 486 nm, for an Abbe number of 8.1, which doesn't count, since the crystal absorbs at or near those wavelengths.", "Sunlight (AM1.5G) offers 3.9 mA/cm² above the band gap of 2.71 eV, of which a film 500 nm thick on a mirror, with no reflection at its front, absorbs 2.7. With only the radiative loss of a perfect absorber with that gap, a film's efficiency would be 6.0%.", "A weaker band lies below the main absorption, and the onset at 1 per μm may be either's.", "The remaining notes are on the crystal's structure and ground state.", "The crystal's relaxation began in space group C2/m with 4 atoms in the primitive cell, and didn't keep that symmetry."]}, "run_times": {"this_property": ["HSE06 single point with band energies (16 atoms, 36 k-points, bands at 7 k-points, spin-polarised): 1.8 min on 16 vCPUs (Intel Xeon).", "r²SCAN+U+rVV10 single point with independent-particle optics (16 atoms, 144 k-points, 72-point k-mesh for the optics, 149 bands, k·p interpolation between the k-points, spin-polarised): 2.4 min on 16 vCPUs (Intel Xeon).", "r²SCAN+U+rVV10 single point with independent-particle optics (16 atoms, 144 k-points, 1 k-point for the optics, 46 empty bands, spin-polarised): 78 s on 16 vCPUs (Intel Xeon).", "Together these used 87 vCPU-minutes."]}}